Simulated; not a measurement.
{"formula": "Nb3Fe8Al", "space_group": "P3m1", "property": "electric field gradients and quadrupole couplings", "method": {"name": "r²SCAN", "program": "dft", "known_error": "In our tests on 74 crystals, none a known magnet or with a U, 83 quadrupole couplings lay typically 10% from the measured ones, but small ones can be far off, and in four salts with nearly degenerate d orbitals Fe's Mössbauer splittings were mostly 1.6 to 3 times too large."}, "notes": ["The gradients are for atoms at rest. Vzz is the tensor's principal value of largest size. A coupling is the size of eQVzz/h, for the isotope's tabulated quadrupole moment Q (Stone, IAEA, INDC(NDS)-0833, 2021). A site's number counts its element's sites in the structure's order.", "The gradients are those of the magnetic state, whose order, uneven filling of the orbitals or slight distortion can give a site a gradient or an asymmetry that the structure's symmetry forbids. Where it makes a site's atoms differ, the largest is given. An NQR line leaves out the hyperfine field of that order, which would split it.", "The remaining notes are on the crystal's structure and ground state.", "r²SCAN puts the magnetic metals Cr, Fe and Co too low in energy beside many of their compounds, so one that has been made can seem unstable, most of all where that element is among its competing phases.", "r²SCAN can give a metal moments that are too large, or that the real one lacks, and can choose the wrong order."], "caution": "Some of these results are doubtful; see the notes after them.", "structure": {"cell": {"a": 4.849, "c": 7.88}, "sites": [["Nb", "1a", 0, 0, 0], ["Nb", "1a", 0, 0, 0.3851], ["Nb", "1b", "1/3", "2/3", 0.5072], ["Fe", "1c", "2/3", "1/3", 0.4424], ["Fe", "1c", "2/3", "1/3", 0.942], ["Fe", "3d", 0.4972, 0.5028, 0.192], ["Fe", "3d", 0.8347, 0.1653, 0.6945], ["Al", "1b", "1/3", "2/3", 0.8828]], "relaxed_in": "r²SCAN", "starting_structure": "a calculated one from the Materials Project"}, "values": {"sites": {"Nb1": {"Vzz_1e21_V_per_m2": -2.85, "asymmetry": 0.0, "isotope": "93Nb", "quadrupole_coupling_size_MHz": 22.1, "highest_NQR_line_MHz": 3.68}, "Nb2": {"Vzz_1e21_V_per_m2": 0.76, "asymmetry": 0.0, "isotope": "93Nb", "quadrupole_coupling_size_MHz": 5.92, "highest_NQR_line_MHz": 0.986}, "Nb3": {"Vzz_1e21_V_per_m2": 2.6, "asymmetry": 0.0, "isotope": "93Nb", "quadrupole_coupling_size_MHz": 20.1, "highest_NQR_line_MHz": 3.36}, "Fe1": {"Vzz_1e21_V_per_m2": -5.59, "asymmetry": 0.0}, "Fe2": {"Vzz_1e21_V_per_m2": -7.93, "asymmetry": 0.0}, "Fe3": {"Vzz_1e21_V_per_m2": -5.08, "asymmetry": 0.07}, "Fe4": {"Vzz_1e21_V_per_m2": -5.89, "asymmetry": 0.49}, "Al": {"Vzz_1e21_V_per_m2": 0.04}}}, "ground_state": {"method": "r²SCAN", "program": "dft", "energy_above_hull_meV_per_atom": 42, "magnetic_order": "ferrimagnetic", "kind_of_order_is_decided_in_this_method": false}, "notes_on_the_results": {"notes": ["By Löwdin's projections, Al's p orbital along the axis of Vzz holds 0.91 electrons, and the two across it 0.91 each on average. These counts move charge from anions to cations, so they compare only between sites with like neighbours, and to about 0.03 electron. In our tests an imbalance of under 0.2 electron followed the gradient poorly.", "At Nb1, Nb2, Nb3, Fe1, Fe2, Fe3 and Fe4, a coarser mesh of k-points may change the gradient by up to a quarter, or by 0.04 × 10²¹ V/m² where it is small.", "At Al the asymmetry comes out as 0.00, with Vzz along c (towards a neighbouring Nb), and 27Al's coupling and highest NQR line as 0.131 and 0.039 MHz. Only Vzz is given as a value, and it shows only that the gradient is near zero, since in a metal so small a one may be mostly the k-mesh's noise.", "The remaining notes are on the crystal's structure and ground state.", "The magnetic order is undecided, since the lowest states are too close to rank with confidence."]}, "run_times": {"this_property": ["r²SCAN single point with electric field gradients, 2 runs (12 atoms, spin-polarised): 57 s (700 k-points) and 86 s (1,352 k-points) on 16 vCPUs (AMD EPYC).", "r²SCAN single point (12 atoms, 800 k-points, spin-polarised): 79 s on 16 vCPUs (AMD EPYC).", "Together these used 59 vCPU-minutes."]}}